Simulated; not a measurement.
{"formula": "RbYbCoO3", "space_group": "Cmcm", "property": "magnetic ground state among collinear orders", "method": {"name": "r²SCAN+U (U = 2.3 eV on Co)", "program": "dft", "known_error": "On oxides and halides with a U in our tests, it told rightly whether a magnet has a net moment or is an antiferromagnet in 158 of 184, missed measured ordered moments by 0.3 μB on average, and gave an order to 10 of 11 that really have none."}, "notes": ["The moments are spins alone, and a site's is that within a sphere whose radius is about 0.4 of its atom's shortest bond.", "A label such as O2 counts that element's sites, in the structure's order.", "The values with spin–orbit coupling rest on a further run, with no atom moved and the spins started along c. All the others leave it out.", "r²SCAN binds trivalent Yb too weakly, by about 0.6 eV for each Yb atom beyond its usual error, and divalent YbCl₂ by 0.4, in our tests against measurement. It also puts Yb's filled 4f levels too high, which narrows the gap of a compound of divalent Yb or closes it.", "Beside the open 4f shell of trivalent Ce, Eu or Yb, the gap in r²SCAN+U usually opens at the 4f levels, and was 4 to 8 times too narrow in our tests on five oxides."], "caution": "Some of these results are doubtful; see the notes after them.", "structure": {"cell": {"a": 3.486, "b": 12.61, "c": 9.074}, "sites": [["Rb", "4c", 0, 0.2761, 0.25], ["Yb", "4a", 0, 0, 0], ["Co", "4c", 0, 0.5483, 0.25], ["O", "4c", 0, 0.9664, 0.25], ["O", "8f", 0, 0.3943, 0.554]], "relaxed_in": "r²SCAN+U (U = 2.3 eV on Co)", "starting_structure": "a guess, made by putting other elements into a known structure and scaling its cell"}, "values": {"magnetic_order": "antiferromagnetic", "kind_of_order_is_decided_in_this_method": true, "net_moment_μB_per_formula_unit": 0.0, "site_moments_μB": {"Yb": [0.87, -0.87], "Co": [2.38, -2.38], "O2": [0.06, -0.06]}, "with_spin_orbit": {"sizes_of_spin_moments_μB": {"Yb": 0.81, "Co": 2.38}}, "without_it_on_the_same_k_points": {"sizes_of_spin_moments_μB": {"Yb": 0.87, "Co": 2.38}}, "list_of_orders": [{"order": "the ground state's order (spins opposed in all of the Co–Co pairs at 3.48 Å, all at 4.71 Å, half at 6.55 Å and none of the Co–Yb pairs at 6.13 Å)", "energy_meV_per_magnetic_atom": -9.0}, {"order": "spins opposed in all of the Co–Co pairs at 3.48 Å, all at 4.71 Å, half at 6.55 Å and all of the Co–Yb pairs at 6.13 Å", "energy_meV_per_magnetic_atom": -9.0}, {"order": "spins opposed in all of the Co–Co pairs at 3.48 Å, none at 4.71 Å, half at 6.55 Å and half of the Co–Yb pairs at 6.13 Å", "energy_meV_per_magnetic_atom": -8.2}, {"order": "Co opposed to Yb (spins opposed in none of the Co–Co pairs at 3.48 Å, none at 4.71 Å, none at 6.55 Å and all of the Co–Yb pairs at 6.13 Å)", "energy_meV_per_magnetic_atom": -3.9}, {"order": "parallel spins", "energy_meV_per_magnetic_atom": 0}]}, "ground_state": {"method": "r²SCAN+U", "program": "dft", "energy_above_hull_meV_per_atom": 59}, "notes_on_the_results": {"notes": ["By their coarse meshes of k-points, the list's energies can be several meV off.", "Co spins are opposed in all of the Co–Co pairs at 3.49 Å and in all at 4.70 Å. Yb spins are opposed in all of the Yb–Yb pairs at 3.49 Å and in none at 4.54 Å.", "This is the lowest state found from 12 collinear starts. The list's distances and energies, per Yb or Co atom, are from rougher runs with fewer k-points, on the structure relaxed from parallel spins. With the two compared states relaxed and with the full k-points, this state lies 9.4 meV per Yb or Co atom below parallel spins. The list leaves out further states, from −5.1 up.", "The electrons with a U may settle in several states, and this is the lowest that a search found in this cell."]}}